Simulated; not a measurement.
{"formula": "Y3Rh5B2", "space_group": "P4/mbm", "property": "plasma frequency and Fermi velocity", "method": {"name": "r²SCAN", "program": "The DFT code and BoltzTraP2 26.3.1", "known_error": "In our tests on 28 metals, its plasma frequencies missed the measured ones by 13% in the median and were mostly too high, most of all in the magnets Fe and FeSn, at 1.7 and 2.6 times the measured."}, "notes": ["BoltzTraP2 interpolated the bands from 190 irreducible k-points. The sums over the Fermi surface are at 300 K, without spin–orbit coupling. The plasma frequency is Drude's, unscreened. All electrons are taken to have one mean free path λ, which isn't calculated. Correlations that make electrons heavier are left out."], "values": {"plasma_frequency_eV": 4.1, "rms_fermi_velocity_1e5_m_per_s": 5.42, "resistivity_times_mean_free_path_1e-16_ohm_m2": 16.7, "lowest_plasma_frequency_eV": 3.39, "highest_plasma_frequency_eV": 5.23, "resistivity_times_mean_free_path_along_best_axis_1e-16_ohm_m2": 10.5, "resistivity_times_mean_free_path_along_worst_axis_1e-16_ohm_m2": 23.6}, "structure": {"cell": {"a": 9.807, "c": 3.237}, "sites": [["Y", "2a", 0, 0, 0], ["Y", "4g", 0.1745, 0.6745, 0], ["Rh", "2c", 0, 0.5, 0.5], ["Rh", "8j", 0.0715, 0.2325, 0.5], ["B", "4g", 0.3799, 0.8799, 0]], "relaxed_in": "r²SCAN", "starting_structure": "a calculated one from the Alexandria database"}, "ground_state": {"method": "r²SCAN", "program": "dft", "energy_above_hull_meV_per_atom": 10, "magnetic_order": "none"}, "notes_on_the_results": {"notes": ["The plasma frequency is 3.39 eV in the ab plane and 5.23 along c, with a root mean square of 4.10. On their own k-mesh, these sums have 0.34 states per eV and atom at the Fermi level.", "The resistivity times λ is 23.6 × 10⁻¹⁶ Ω m² in the ab plane and 10.5 along c, with a harmonic mean of 16.7."]}, "run_times": {"this_property": ["r²SCAN single point with band energies, 5 runs (20 atoms, 144 k-points): from 12 s (bands at 36 k-points) to 31 s (bands at 190 k-points) on 16 vCPUs, summing to 1.8 min.", "BoltzTraP2, band interpolation and Boltzmann transport, 3 runs (20 atoms, 11 bands): from 6 s (36 irreducible k-points) to 7 s (190 irreducible k-points) on 4 vCPUs (Intel Xeon), summing to 19 s.", "Together these used 30 vCPU-minutes."]}}